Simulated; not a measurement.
{"formula": "Hf3SnC", "space_group": "Cmcm", "property": "Mössbauer parameters", "of": {"nucleus": "119Sn"}, "method": {"name": "r²SCAN", "program": "dft", "known_error": "In our tests its isomer shifts missed 27 measured ones by 0.12 mm/s on average, and its splittings were typically a quarter off, and too large for tin(II)."}, "notes": ["The parameters are for atoms at rest. Velocities are for the γ ray of 23.87 keV. The splitting has the sign of eQVzz, for the excited level's tabulated quadrupole moment Q of −132 mb (Stone, IAEA, INDC(NDS)-0833, 2021).", "The isomer shift is against CaSnO₃ or SnO₂, from the density at the nucleus by a straight line that is fitted to the measured shifts of 27 sites. How well it ranks similar crystals hasn't been tested.", "Spin–orbit coupling is left out, which can move the gradients at and beside Hf and Sn. In our tests it moved some heavy elements' by next to nothing, and Bi's in Bi₂Se₃ by over half."], "values": {"sites": {"Sn": {"isomer_shift_mm_per_s": 1.69, "quadrupole_splitting_mm_per_s": -1.35, "Vzz_1e21_V_per_m2": 15.7, "asymmetry": 0.5, "Vzz_axis": "along a"}}}, "structure": {"cell": {"a": 3.399, "b": 11.863, "c": 9.018}, "sites": [["Hf", "4c", 0, 0.0383, 0.25], ["Hf", "8f", 0, 0.3776, 0.0426], ["Sn", "4c", 0, 0.7456, 0.25], ["C", "4a", 0, 0, 0]], "relaxed_in": "r²SCAN", "starting_structure": "a calculated one from the Open Quantum Materials Database"}, "ground_state": {"method": "r²SCAN", "program": "dft", "energy_above_hull_meV_per_atom": 0, "magnetic_order": "none"}, "notes_on_the_results": {"notes": ["By Löwdin's projections, Sn's valence shell holds 1.30 s and 3.12 p electrons, of which the p orbital along the axis of Vzz holds 0.90 electrons, and the two across it 1.11 each on average. These counts move charge from anions to cations, so they compare only between sites with like neighbours, and to about 0.03 electron. In our tests such counts followed large changes of a gradient, but not always those of about 10%. In a few test crystals an s electron was worth about +3.6 mm/s of shift, and a p electron −0.4."]}, "run_times": {"this_property": ["r²SCAN single point with electric field gradients, 2 runs (10 atoms): 21 s (1,080 k-points) and 30 s (2,304 k-points) on 16 vCPUs (AMD EPYC).", "r²SCAN single point (10 atoms, 576 k-points): 57 s on 4 vCPUs (AMD EPYC).", "Together these used 17 vCPU-minutes."]}}